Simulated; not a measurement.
{"formula": "NaP5", "space_group": "Pnma", "property": "lattice thermal conductivity", "of": {"temperature_K": 600}, "method": {"name": "the phonons' Boltzmann equation by relaxation times, with three-phonon and isotope scattering, and wave-like tunnelling between branches, on forces from r²SCAN", "program": "The DFT code and phono3py 4.13, with our own scripts for the force constants", "known_error": "In our tests near 300 K, some in PBEsol, crystals that were too anharmonic for this method or had imaginary modes came out at 0.3 to 4 times the measured value."}, "notes": ["The remaining notes are on the crystal's structure and ground state.", "The measured crystal that matches it was made under high pressure, and may be only metastable at normal pressure.", "The gap in r²SCAN is typically 20 to 30% too narrow, by our tests."], "caution": "Some of these results are doubtful; see the notes after them.", "structure": {"cell": {"a": 10.988, "b": 6.54, "c": 7.042}, "sites": [["Na", "4c", 0.0745, 0.25, 0.0948], ["P", "4c", 0.1898, 0.25, 0.479], ["P", "4c", 0.3136, 0.25, 0.9336], ["P", "4c", 0.36, 0.25, 0.6329], ["P", "8d", 0.0827, 0.513, 0.5919]], "relaxed_in": "r²SCAN", "starting_structure": "a measured one from the Crystallography Open Database"}, "values": {"conductivity_W_per_m_K": null}, "ground_state": {"method": "r²SCAN", "program": "dft", "energy_above_hull_meV_per_atom": 10, "magnetic_order": "none"}, "notes_on_the_results": {"notes": ["The conductivity isn't settled, since the fitted force constants give imaginary phonons, among them one of 13i cm⁻¹ at Γ, moving the atoms mostly along b, with 84% of its kinetic energy on Na and 16% on P, so the crystal may be unstable at 0 K in this method, though the error from the fit or the k-points can be as large in a soft mode.", "With the imaginary modes simply left out, phono3py gives 0.61 W/(m K) at 600 K, as a mean over directions, with principal values from 0.32 to 0.90. That is by relaxation times and tunnelling, and without four-phonon scattering. It may be far off, and counts as no value. In our test in DFT, five real crystals with modes of up to 110i cm⁻¹ came out at 0.3 to 1.9 times their measured conductivities.", "Its harmonic spectrum, by frozen waves, leaves it unsettled whether any mode is imaginary. The lowest came out at 14i cm⁻¹ at Γ."]}, "run_times": {"this_property": ["Drawing of randomly displaced supercells: 2 s on 4 vCPUs (AMD EPYC).", "r²SCAN single point, 62 runs: from 10 s (96 atoms, 3 k-points) to 44 s (120 atoms, 12 k-points) on 16 vCPUs, summing to 18 min.", "r²SCAN DFPT permittivity and Born charges with their ground state (24 atoms, 36 k-points, 168-point k-mesh for the density and further k-points of its own for the field's response): 92 s on 16 vCPUs (AMD EPYC).", "phono3py, harmonic phonons, after a fit of force constants to given forces (24 atoms, 245 q-points): 94 s on 16 vCPUs (AMD EPYC).", "phono3py, phonon Boltzmann transport by relaxation times with three-phonon scattering, after a fit of force constants to given forces (24 atoms, 245 q-points): 3.9 min on 16 vCPUs (AMD EPYC).", "Together these used 6.7 vCPU-hours."]}}